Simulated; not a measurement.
{"property": "hyperfine couplings of a paramagnetic defect, as ESR and ENDOR would see them", "host": "silicon", "formula": "Si", "defect": "Ag on a site of Si", "symbol": "Ag_Si", "charge": 0, "spin_S": "1/2", "method": "Every coupling is calculated by DFT, and not measured, in the plane-wave PAW program VASP 6.6.1 (a patched build), with the tensors as in Szász, Hornos, Marsman and Gali (Phys. Rev. B 88, 075202). Each is under its method's name: the screened hybrid HSE06; DD-PBE0, an unscreened hybrid with a share of 1/ε∞ = 0.089 of exact exchange (with ε∞ from HSE06 in our DFT code); the meta-GGA r²SCAN; or the GGA PBEsol. With less exact exchange a trapped carrier tends to spread further. The cell has 216 sites, on r²SCAN's lattice from our DFT code, with the Γ point alone, a cutoff of 400 eV and the PAW files Ag_sv_GW and Si_GW. The starting structure and the spin came from an earlier search over sites, shapes and spins, in r²SCAN and HSE06 in our DFT code. That state was first relaxed more tightly in HSE06 in that program. HSE06 relaxed it at that spin, aiming at forces under 0.05 eV/Å. Each method was then made self-consistent at that one structure and spin, from HSE06's orbitals. To show the one k-point's error, which is probably smaller in the hybrids, PBEsol was also run on a 2×2×2 Monkhorst–Pack mesh. The contact term includes VASP's perturbative term for the core's polarisation at Ag, which VASP finds with a GGA's potential in every method. It leaves out the frozen core's polarisation at Si. The calculation is scalar-relativistic, with no spin–orbit coupling, and so has no g shift and no orbital term. It has no vibrations either. Nuclear spins, moments and abundances are from EasySpin's table, after Stone (IAEA INDC(NDS)-0658 and 0650).", "lab_check": "For transition-metal guests' own nuclei, the method missed its check against 28 measured couplings: HSE06's median error in a coupling's size was 39%, with 8 within 30%. DD-PBE0's was 39%, r²SCAN's 51% and PBEsol's 48%. Even the 16 d³ and d⁵ ions of V to Fe, which have little orbital moment, were all too small in size in HSE06, by 30 to 57%. The 5 d⁷ and d⁸ ions of Co, Ni and Cu, whose orbital term is left out, were all too large, by 15 to 216%. For nuclei other than transition-metal guests' own, the method passed its check against 73 measured couplings of 45 centres: HSE06's median error in a coupling's size was 7%, with 65 within 30%. DD-PBE0's was 7%, r²SCAN's 10% and PBEsol's 19%. HSE06's median error in 16 measured quadrupole couplings' sizes was 8%, and 58 of 71 centres had the point group of their source's model. Signs weren't checked, and many of the measured values were read from abstracts or from others' tables. Another 8 measured centres have no finished calculation.", "known_error": "In tests in HSE06 on a few centres, the largest coupling of the atom with the most spin changed by up to 7% in a cell twice as large (5 centres, in SiC, AlN, Si₃N₄ and HfO₂), by up to 3% with a higher cutoff and finer grids (9 centres), and by under 1% when relaxed further (10). In the first two of those tests, weaker couplings changed by up to 11% and 6%. All of those were at the Γ point. For five more centres in smaller cells of InGaZnO₄, In₂O₃ and ZnO, three of them at a mean-value point, the higher cutoff and finer grids changed none by over 4%. In narrower gaps the spin reaches further, and the errors are larger: for Se⁺ in Si, in PBEsol, 512 sites on a mesh changed the nearest Si's coupling by about 20%, and a weaker one by over a factor of two. Each PAW file was tested on a few small radicals or free ions, against all-electron X2C in PySCF in the same functional, with the coupling's operator by our own code. Each isotope below has VASP's error in a for the worst test with s-like spin, and for the worst with pure p or d spin, whose a comes from polarisation alone, where there was such a test. Those errors are percentages of the all-electron HSE06 value, and a positive one lies on the side away from zero. With p or d spin, much of r²SCAN's and PBEsol's difference from HSE06 in a is this error in the core's treatment, so b and the atoms' spins compare the functionals more fairly. The field gradients weren't tested in that way. Quadrupole couplings of B, Zn, Ga, Ge and In may be somewhat off. Searching 61 defects again, with three times the random moves, found a lower state at 7 of their 183 stable charges (4%).", "definitions": "Couplings are for H = S·A·I, with the state's whole spin S, and include the sign of the isotope's magnetic moment. The isotropic part a is the contact term. The axial part b is half of the dipolar principal value of largest size, so an axial tensor has a + 2b along its axis and a − b across it. At g = 2, 28.0 MHz splits a line by 1 mT. Vzz is the electric field gradient's principal value of largest size, and η is |Vxx − Vyy|/|Vzz|. In the methods other than HSE06, b and Vzz are from the principal values whose axes lie nearest to HSE06's. An atom's spin is the net spin, in electrons, of all the space that is nearer to it than to any other atom, so a vacancy's is shared among its neighbours. The parts by angular momentum are those within its PAW sphere, which misses much of a diffuse orbital and can take in some of a neighbour's. Places are in Å from the defect's middle. They and the axes are in the Cartesian frame of the primitive cell below. A small v is a vacancy.", "notes": ["The search's lowest state in HSE06 was a quartet. The distorted doublet just above it is given by our choice, since a hybrid can favour a high spin too much.", "Another state, with S = 3/2, was relaxed too, and in HSE06 lies 0.13 eV below this one, so this isn't HSE06's ground state.", "In VASP its structure or its spin's place differs clearly from the start's, so it may not be the lowest state of this charge.", "In HSE06 the opposed spins add to -0.50, with up to -0.32 on one atom. If that is a further unpaired electron, and not just polarisation, one determinant isn't a pure spin state, and these couplings lack the projection on to one, which can change them by a third or more.", "In PBEsol on the mesh a level is partly filled, or a filled one lies above an empty one, so there the state isn't a gapped ground state at this spin.", "In PBEsol the largest coupling of the atom with the most spin differs between the one k-point and the mesh by 37% of the larger, so the other methods' values may be rough too."], "structure_in_HSE06": {"in_words": "One Ag lies on a 4-fold site of Si, with 4 Si at 2.46 to 2.50 Å.", "atoms_as_element_x_y_z_spin": ["Ag 0.00 0.00 0.00 0.16", "Si -1.40 -1.43 -1.42 0.25", "Si -1.41 1.43 1.44 0.25", "Si 1.45 1.41 -1.42 0.25", "Si 1.46 -1.44 1.44 -0.32"]}, "spin_on_all_atoms_by_element": {"HSE06": {"Ag": 0.16, "Si": 0.84}, "DD-PBE0": {"Ag": 0.15, "Si": 0.85}, "r²SCAN": {"Ag": 0.15, "Si": 0.85}, "PBEsol": {"Ag": 0.14, "Si": 0.86}, "PBEsol on the mesh": {"Ag": 0.14, "Si": 0.86}}, "isotopes": {"¹⁰⁷Ag": {"I": "1/2", "γ/2π_MHz/T": -1.731, "natural_abundance_percent": 51.839, "tests_on_radicals": {"with pure d spin": {"all_electron_a_in_HSE06_MHz": 108, "VASP's_error_percent": {"HSE06": 2}}, "with s-like spin": {"all_electron_a_in_HSE06_MHz": -1759, "VASP's_error_percent": {"HSE06": 1, "r²SCAN": 1, "PBEsol": 0}}, "VASP's_error_in_b_in_HSE06_percent": 1}}, "²⁹Si": {"I": "1/2", "γ/2π_MHz/T": -8.465, "natural_abundance_percent": 4.6832, "tests_on_radicals": {"with s-like spin": {"all_electron_a_in_HSE06_MHz": -416, "VASP's_error_percent": {"HSE06": 1, "r²SCAN": -5, "PBEsol": 2}}, "with pure p spin": {"all_electron_a_in_HSE06_MHz": -145, "VASP's_error_percent": {"HSE06": 3, "r²SCAN": -15, "PBEsol": 8}}, "VASP's_error_in_b_in_HSE06_percent": -1}}}, "about_the_shells": "No symmetry was imposed on the runs. The approximate point group has those of the crystal's operations that keep the nearby atoms within 0.07 Å (0.2 Å in a flexible network, if its bonds match), and the main spins and their couplings within 15%, in HSE06 or on a mesh if one was run. Spins and tensors are averaged over it, since the supercell and its k-point often have less symmetry than the defect. Where they split like nuclei by more than that, the group found is too low. A shell is the nuclei of one element that lie about as far from the defect's middle and whose principal values match within about 5% of the largest, by symmetry or by chance. Its values are their mean, and its place, neighbours and axis are those of one of them. Only the defect's own atoms, those with the most spin and the most strongly coupled are given, and none that lies nearly as close to the defect's image in the next cell. The values are for one frozen structure, whose spin can be gathered on fewer atoms than ESR finds. A real centre that hops or tunnels between like distortions shows their average, and one on another of the host's sites may differ.", "approximate_point_group": "C3v", "shells": [{"nucleus": "¹⁰⁷Ag", "count": 1, "role": "the defect's own", "caution": "Some of these results are doubtful; see the notes after them.", "place_Å": "0.00 0.00 0.00", "from_the_nearest_atom_with_the_most_spin_Å": 2.46, "neighbours": "4 Si at 2.46 to 2.50 Å", "spin_on_each_atom": {"HSE06": 0.157, "DD-PBE0": 0.149, "r²SCAN": 0.149, "PBEsol": 0.137, "PBEsol on the mesh": 0.141}, "spin_in_its_sphere_in_HSE06": {"s": -0.003, "p": 0.029, "d": 0.026}, "isotropic_a_MHz": {"HSE06": 27.5, "DD-PBE0": 18.2, "r²SCAN": 28.2, "PBEsol": 6.96, "PBEsol on the mesh": 6.67}, "core's_part_of_a_in_HSE06_MHz": 1.92, "axial_b_MHz": {"HSE06": 37.0, "DD-PBE0": 33.2, "r²SCAN": 34.4, "PBEsol": 29.1, "PBEsol on the mesh": 10.9}, "principal_values_in_HSE06_MHz": [101, -9.45, -9.45], "axis_of_b_in_HSE06": "0.58 -0.58 0.58", "notes_on_the_results": {"caution": ["Between the one k-point and the mesh, PBEsol differs by over a third in this shell's largest hyperfine coupling, so every method is rough there."]}}, {"nucleus": "²⁹Si", "count": 1, "caution": "Some of these results are doubtful; see the notes after them.", "place_Å": "1.46 -1.44 1.44", "from_the_nearest_atom_with_the_most_spin_Å": 4.04, "neighbours": "3 Si at 2.33 to 2.34 Å and 1 Ag at 2.50 Å", "spin_on_each_atom": {"HSE06": -0.321, "DD-PBE0": -0.279, "r²SCAN": -0.296, "PBEsol": -0.228, "PBEsol on the mesh": -0.022}, "spin_in_its_sphere_in_HSE06": {"s": -0.02, "p": -0.132, "d": 0.004}, "isotropic_a_MHz": {"HSE06": 161, "DD-PBE0": 136, "r²SCAN": 156, "PBEsol": 119, "PBEsol on the mesh": 21.8}, "axial_b_MHz": {"HSE06": 43.0, "DD-PBE0": 38.2, "r²SCAN": 39.8, "PBEsol": 32.3, "PBEsol on the mesh": 4.63}, "principal_values_in_HSE06_MHz": [247, 118, 118], "axis_of_b_in_HSE06": "0.58 -0.58 0.58", "notes_on_the_results": {"caution": ["Between the one k-point and the mesh, PBEsol differs by over a third in this shell's largest hyperfine coupling, so every method is rough there."]}}, {"nucleus": "²⁹Si", "count": 3, "role": "the one with the most spin in HSE06", "caution": "Some of these results are doubtful; see the notes after them.", "place_Å": "1.45 1.41 -1.42", "neighbours": "3 Si at 2.34 Å and 1 Ag at 2.47 Å", "spin_on_each_atom": {"HSE06": 0.254, "DD-PBE0": 0.228, "r²SCAN": 0.237, "PBEsol": 0.195, "PBEsol on the mesh": 0.13}, "spin_in_its_sphere_in_HSE06": {"s": 0.014, "p": 0.099, "d": 0.001}, "isotropic_a_MHz": {"HSE06": -111, "DD-PBE0": -93.8, "r²SCAN": -110, "PBEsol": -83.3, "PBEsol on the mesh": -52.6}, "axial_b_MHz": {"HSE06": -32.3, "DD-PBE0": -29.0, "r²SCAN": -30.0, "PBEsol": -24.7}, "principal_values_in_HSE06_MHz": [-176, -79.7, -77.7], "axis_of_b_in_HSE06": "0.65 0.54 -0.54", "notes_on_the_results": {"caution": ["Between the one k-point and the mesh, PBEsol differs by over a third in this shell's largest hyperfine coupling, so every method is rough there."]}}, {"nucleus": "²⁹Si", "count": 6, "caution": "Some of these results are doubtful; see the notes after them.", "place_Å": "4.12 1.36 -4.09", "from_the_nearest_atom_with_the_most_spin_Å": 3.78, "neighbours": "4 Si at 2.35 to 2.36 Å", "spin_on_each_atom": {"HSE06": 0.033, "DD-PBE0": 0.033, "r²SCAN": 0.034, "PBEsol": 0.033, "PBEsol on the mesh": 0.02}, "spin_in_its_sphere_in_HSE06": {"s": 0.003, "p": 0.013, "d": 0.001}, "isotropic_a_MHz": {"HSE06": -21.4, "DD-PBE0": -20.2, "r²SCAN": -24.9, "PBEsol": -20.7, "PBEsol on the mesh": -12.7}, "axial_b_MHz": {"HSE06": -4.49, "DD-PBE0": -4.4, "r²SCAN": -4.48, "PBEsol": -4.16, "PBEsol on the mesh": -2.45}, "principal_values_in_HSE06_MHz": [-30.4, -17.2, -16.6], "axis_of_b_in_HSE06": "0.62 0.51 -0.60", "notes_on_the_results": {"caution": ["Between the one k-point and the mesh, PBEsol differs by over a third in this shell's largest hyperfine coupling, so every method is rough there."]}}, {"nucleus": "²⁹Si", "count": 3, "caution": "Some of these results are doubtful; see the notes after them.", "place_Å": "4.12 -4.10 1.37", "from_the_nearest_atom_with_the_most_spin_Å": 6.73, "neighbours": "4 Si at 2.35 to 2.36 Å", "spin_on_each_atom": {"HSE06": -0.031, "DD-PBE0": -0.03, "r²SCAN": -0.031, "PBEsol": -0.029, "PBEsol on the mesh": -0.003}, "spin_in_its_sphere_in_HSE06": {"s": -0.002, "p": -0.012, "d": -0.001}, "isotropic_a_MHz": {"HSE06": 20.8, "DD-PBE0": 19.3, "r²SCAN": 23.5, "PBEsol": 19.2, "PBEsol on the mesh": 2.43}, "axial_b_MHz": {"HSE06": 4.35, "DD-PBE0": 4.21, "r²SCAN": 4.34, "PBEsol": 3.95, "PBEsol on the mesh": 0.48}, "principal_values_in_HSE06_MHz": [29.5, 16.8, 16.1], "axis_of_b_in_HSE06": "0.57 -0.57 0.58", "notes_on_the_results": {"caution": ["Between the one k-point and the mesh, PBEsol differs by over a third in this shell's largest hyperfine coupling, so every method is rough there."]}}, {"nucleus": "²⁹Si", "count": 3, "caution": "Some of these results are doubtful; see the notes after them.", "place_Å": "0.03 2.73 -2.73", "from_the_nearest_atom_with_the_most_spin_Å": 2.34, "neighbours": "4 Si at 2.34 to 2.36 Å", "spin_on_each_atom": {"HSE06": -0.017, "DD-PBE0": -0.015, "r²SCAN": -0.018, "PBEsol": -0.013, "PBEsol on the mesh": 0.004}, "spin_in_its_sphere_in_HSE06": {"s": -0.002, "p": -0.01, "d": 0.001}, "isotropic_a_MHz": {"HSE06": 18.8, "DD-PBE0": 16.4, "r²SCAN": 19.0, "PBEsol": 14.7, "PBEsol on the mesh": 3.8}, "axial_b_MHz": {"HSE06": 3.43, "DD-PBE0": 3.53, "r²SCAN": 3.64, "PBEsol": 3.57, "PBEsol on the mesh": 0.77}, "principal_values_in_HSE06_MHz": [25.7, 16.0, 14.8], "axis_of_b_in_HSE06": "0.67 -0.52 0.52", "notes_on_the_results": {"caution": ["Between the one k-point and the mesh, PBEsol differs by over a third in this shell's largest hyperfine coupling, so every method is rough there."]}}, {"nucleus": "²⁹Si", "count": 6, "place_Å": "-2.71 -0.01 2.74", "from_the_nearest_atom_with_the_most_spin_Å": 2.34, "neighbours": "4 Si at 2.34 to 2.36 Å", "spin_on_each_atom": {"HSE06": 0.036, "DD-PBE0": 0.037, "r²SCAN": 0.033, "PBEsol": 0.037, "PBEsol on the mesh": 0.022}, "spin_in_its_sphere_in_HSE06": {"s": 0.001, "p": 0.009, "d": 0.004}, "isotropic_a_MHz": {"HSE06": -7.57, "DD-PBE0": -7.16, "r²SCAN": -10.4, "PBEsol": -7.48, "PBEsol on the mesh": -6.15}, "axial_b_MHz": {"HSE06": -3.7, "DD-PBE0": -3.67, "r²SCAN": -3.53, "PBEsol": -3.55, "PBEsol on the mesh": -1.95}, "principal_values_in_HSE06_MHz": [-15.0, -4.46, -3.28], "axis_of_b_in_HSE06": "0.66 0.40 -0.64"}, {"nucleus": "²⁹Si", "count": 3, "caution": "Some of these results are doubtful; see the notes after them.", "place_Å": "0.02 -2.74 2.74", "from_the_nearest_atom_with_the_most_spin_Å": 4.59, "neighbours": "4 Si at 2.33 to 2.36 Å", "spin_on_each_atom": {"HSE06": -0.009, "DD-PBE0": -0.009, "r²SCAN": -0.004, "PBEsol": -0.009, "PBEsol on the mesh": 0.005}, "spin_in_its_sphere_in_HSE06": {"s": 0.001, "p": 0.003, "d": -0.004}, "isotropic_a_MHz": {"HSE06": -10.2, "DD-PBE0": -8.95, "r²SCAN": -9.98, "PBEsol": -7.7, "PBEsol on the mesh": -4.13}, "axial_b_MHz": {"HSE06": -1.77, "DD-PBE0": -1.97, "r²SCAN": -2.1, "PBEsol": -2.15, "PBEsol on the mesh": -1.12}, "principal_values_in_HSE06_MHz": [-13.7, -9.43, -7.36], "axis_of_b_in_HSE06": "0.93 0.26 -0.26", "notes_on_the_results": {"caution": ["Between the one k-point and the mesh, PBEsol differs by over a third in this shell's largest hyperfine coupling, so every method is rough there."]}}], "agreement_between_methods": {"about": "Each is against HSE06. The overlap is 1 − Σ|s − s′|/Σ(|s| + |s′|) over all atoms, and is 1 where their spins are the same. The counts and the mean are over the shells above that have a principal value of 5 MHz or more in HSE06, and the mean is of the changes' sizes, in the principal value whose axis lies nearest to that of HSE06's largest.", "DD-PBE0": {"overlap_of_the_atoms'_spins": 0.95, "shells_with_the_same_sign_of_a": "8 of 8", "same_strongest_shell": true, "mean_change_in_the_largest_principal_value_percent": 9}, "r²SCAN": {"overlap_of_the_atoms'_spins": 0.96, "shells_with_the_same_sign_of_a": "8 of 8", "same_strongest_shell": true, "mean_change_in_the_largest_principal_value_percent": 7}, "PBEsol": {"overlap_of_the_atoms'_spins": 0.89, "shells_with_the_same_sign_of_a": "8 of 8", "same_strongest_shell": true, "mean_change_in_the_largest_principal_value_percent": 16}}, "host_crystal": {"space_group": "Fd-3m", "primitive_cell_Å": ["0.0000 2.7221 -2.7221", "-2.7221 -2.7221 0.0000", "0.0000 2.7221 2.7221"], "supercell_matrix": [[-3, -6, -3], [-3, 0, 3], [-3, 0, -3]], "nearest_image_Å": 16.3}, "run_times": ["a rough start in PBEsol or PBEsol+U, an HSE06 relaxation, and the couplings in HSE06 and then in the three other methods, and in PBEsol on a mesh, in VASP (216 atoms): 9,690 s on 32 vCPUs (Intel Xeon).", "a rough start in PBEsol or PBEsol+U and an HSE06 relaxation of the other state, in VASP (216 atoms): 7,494 s on 32 vCPUs (Intel Xeon)."]}